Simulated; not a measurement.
{"fragment": "SiCl4", "formula": "SiCl4", "covered_by": "N(CH3)2*, 6 in the cell, or 3.9 a nm²", "face": "TaSi₂(10-12)", "about": "Part of a network of reactions for the thermal atomic layer deposition of TaSi2 on itself. The slab was cut from the crystal at rev-vdW-DF2's lattice (a = 4.800, c = 6.586 Å), and is 7.6 Å thick, with its lowest 52% of atoms held and Si outermost. In rev-vdW-DF2 it had the lowest surface energy of 24 endings of 6 low-index faces that aren't polar, each in its smallest cell, at chemical potentials midway between those of the film's equilibria with its two neighbouring solids. In rev-vdW-DF2's tests of this slab with Cl, CO and an adatom, a finer k-mesh than the energies' moved an energy of adsorption by up to 0.009 eV (0.6%), a wider cell (where the site was the same) by 0.01 eV (0.7%), and more held layers by 0.06 eV (3.8%), where the percentages are of those energies' mean size.", "method": "Plane-wave PAW DFT in our DFT code. rev-vdW-DF2 made the structures and vibrations, from starts that learned potentials proposed, and r²SCAN+rVV10, optB88-vdW and RPBE are single points on those structures. optB88-vdW is close kin to rev-vdW-DF2, so their agreement shows little. RPBE has no dispersion, so it binds large fragments too weakly, to the slab and to each other. A star marks what is adsorbed. Energies are electronic, with no zero-point energy unless they say so. PET-MAD ran with D3 dispersion. The slab is Ta27Si60, with its lowest 45 atoms held, in a cell of 1.53 nm² by 27.5 Å, with a dipole correction. Its k-mesh is 2×2 shifted for structures and 3×3 shifted for energies, which are extrapolated from a Gaussian smearing of 0.2 eV. Each energy had a search for lower electronic states. rev-vdW-DF2's also tested for a magnet, and the other methods have spin only where it found one. In a bond or a structure the slab's atoms are marked (s) and the layer's (l), and z is from the slab's highest atom under the layer alone. Atoms count as bonded within 1.22 times the sum of their covalent radii plus 0.1 Å, and hollows of different stacking aren't told apart. Wavenumbers are with the slab held still, so by the reduced mass the stretch of a bond to one of its atoms is too low, by up to about half where that atom is much the lighter. The layer is held still too, so the stretch of a heavy atom's bond to one of its light atoms can be several times too low. The layer's copies are spectators, and whatever the equation names is added to them. Every structure has that same count, which stay whole on the slab but are arranged anew, and its energy is taken against the layer alone, as its own search arranged it, which needn't be the lowest way. What is added can squeeze the spectators into the rest of a small cell, which can cost more than on a wide face at this coverage. Only a metal atom that is added, bare or in a complex, may bond to spectators, and not if one of its ligands is their like. Any other bond to one counts as another species, and so as another step. Whether such a layer would form, or last at a process's temperature, isn't tested here.", "the_layer_alone_in_rev-vdW-DF2": {"copies_by_their_bonds": {"N to 1 Si and 1 Ta": 3, "N to 1 Si": 3}}, "known_errors": ["Against 9 binding energies of H, O and small molecules on Ru, Rh and Ir, derived from measurements, the mean absolute error was 0.33 eV (29% of the mean size) in rev-vdW-DF2, 0.49 (43%) in r²SCAN+rVV10, 0.33 (29%) in optB88-vdW and 0.29 (25%) in RPBE. In rev-vdW-DF2, all of them were too strong. RPBE's error is mostly that of NH₃ and two alkanes, which it binds too weakly or not at all. In rev-vdW-DF2, 7 differences between them of over 0.2 eV (0.61 on average) were 25% off, and 100% had the right sign. So rev-vdW-DF2 missed our pass mark (0.2 eV and 25%, with differences under 50% off and 85% right in sign). Trends between faces are barely tested. No measured case had a halogen, a precursor or a large ligand, or was on Mo or a compound.", "That check is of clean faces. Among spectators only two values were checked, water's binding among O on Ru and CO's barrier to burning among O on Rh (with 0.44 of a layer, against the measured 0.5), and the mean absolute error was 0.18 eV (20% of the mean size) in rev-vdW-DF2, 0.33 (37%) in r²SCAN+rVV10, 0.18 (21%) in optB88-vdW and 0.27 (30%) in RPBE. These are too few for a pass.", "A lower arrangement may exist. A fragment that is no step's reactant has seldom had such a start.", "Of 161 random states and tops on covered faces, a search twice as long from another seed found one lower by over 0.1 eV for 29 (18%), by 1.12 eV at most, and only a higher one for 25. It found one for 1 of the 2 that had none.", "In 14 random cases with no spin in the narrower cells, VASP's r²SCAN+rVV10 gave the saddles' heights over their two ends within 0.008 eV of this program's on average (1.0% of their mean size), and 0.04 eV at worst."], "search": "The learned potential PET-MAD relaxed 56 starts, and then 32 changes to the lowest. The starts brought the free molecule down onto the layer or into a hole in it, or took its poses from the clean face, so a lower form may lie behind a barrier. Some were set aside, as one of the slab's atoms left its site (5 starts). Another learned potential relaxed the lowest again. DFT relaxed 5 of the proposed structures.", "reaction": "SiCl4(g) → SiCl4*", "its_energy_eV": {"covered": {"rev-vdW-DF2": -0.38, "r²SCAN+rVV10": -0.43, "optB88-vdW": -0.54, "RPBE": 0.33, "range": "0.87 eV, 207% of their mean size (0.16 eV without RPBE)", "signs": "differ, but only by RPBE's"}, "clean": {"rev-vdW-DF2": -0.41, "r²SCAN+rVV10": -0.42, "optB88-vdW": -0.52, "RPBE": 0.22}}, "rise_from_the_clean_face_eV": {"rev-vdW-DF2": 0.03, "r²SCAN+rVV10": -0.01, "optB88-vdW": -0.01, "RPBE": 0.11, "range": "0.12 eV, of values near zero (0.04 eV without RPBE)", "signs": "too near zero to tell"}, "in_rev-vdW-DF2": {"bonded": "it lies clear of the slab", "bonded_on_the_clean_face": "no bond to the slab", "bonds_to_the_slab_Å": "none, and the nearest contact is 4.27 Å", "own_bonds_Å": {"Cl1–Si2": 2.03, "Si2–Cl3": 2.04, "Si2–Cl4": 2.04, "Si2–Cl5": 2.04}, "bader_charge_e": -0.0, "bader_charges_e": {"Cl1": -0.71, "Si2": 2.87, "Cl3": -0.72, "Cl4": -0.72, "Cl5": -0.72}, "work_function_eV": {"the_layer_alone": 3.4, "with_it": 3.44}, "wavenumbers_cm-1": "16 17 24 33 38 54 140 143 208 208 209 396 581 588 596", "to_the_nearest_spectators_Å": ["Cl3–H(l) 2.94", "Cl1–H(l) 2.95", "Cl1–C(l) 3.34"], "structure_Å": "Cl1 0.00 0.00 3.54; Si2 -1.18 -0.31 5.16; Cl3 -2.16 -2.09 4.96; Cl4 -2.54 1.19 5.32; Cl5 -0.03 -0.35 6.84; H(l) -3.17 -3.86 2.85; H(l) 2.77 0.92 3.13; C(l) -1.20 2.64 1.87"}, "run_times": ["a search for a fragment's layers with the learned potential PET-MAD (195 atoms): 5,855 s on 16 vCPUs (Intel Xeon).", "anneals by molecular dynamics, and relaxations with a learned potential, and not DFT (141 atoms): 106 s on one shared H100.", "relaxations with a learned potential, and not DFT, 2 runs (141 to 146 atoms): 1 s each on one shared H100.", "rev-vdW-DF2 relaxation of a slab in our DFT code, 9 runs (141 to 146 atoms): 194 to 996 s each on 16 vCPUs (AMD EPYC, Intel Xeon).", "rev-vdW-DF2 single point on a slab in our DFT code, with a search for lower electronic states, 4 runs (141 to 146 atoms): 49 to 672 s each on 16 vCPUs (AMD EPYC, Intel Xeon).", "a search for a fragment's poses with the learned potential PET-MAD (92 atoms): 596 s on 16 vCPUs (AMD EPYC).", "a search for a fragment's poses among spectators with the learned potential PET-MAD (146 atoms): 848 s on 16 vCPUs (Intel Xeon).", "r²SCAN+rVV10 single point on a slab in our DFT code, with a search for lower electronic states, 2 runs (141 to 146 atoms): 226 to 537 s each on 16 vCPUs (AMD EPYC, Intel Xeon).", "optB88-vdW single point on a slab in our DFT code, with a search for lower electronic states, 2 runs (141 to 146 atoms): 87 to 88 s each on 16 vCPUs (AMD EPYC).", "RPBE single point on a slab in our DFT code, with a search for lower electronic states, 2 runs (141 to 146 atoms): 222 to 237 s each on 16 vCPUs (Intel Xeon).", "rev-vdW-DF2 force constants of an adsorbate by finite differences in our DFT code (146 atoms): 1,517 s on 16 vCPUs (Intel Xeon)."]}